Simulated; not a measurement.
{"formula": "V2WO8", "space_group": "Cm", "property": "Raman spectrum", "method": {"name": "harmonic modes at Γ, from force constants, Born charges and Raman tensors by perturbation theory in r²SCAN, with Placzek's formula for a powder's areas at 532 nm and 300 K, off resonance", "program": "The DFT code, with our own scripts for the modes, their symmetries and their areas", "known_error": "In our tests on 40 insulators, half of 110 measured Raman lines were met within 1.4%, and nine in ten within 7%; the line of largest area was the one that is measured strongest in 8 of 10 crystals (whose spectra we took from memory), and no efficiency was set against a measured one."}, "notes": ["Strongest means of largest area. Widths aren't calculated, and a narrow line may stand taller.", "Only a few kinds of bond are examined in naming a mode's motion, so it may also stretch others.", "Wavevectors q are in the reciprocal axes of the conventional cell.", "The values leave out spin–orbit coupling.", "The remaining notes are on the crystal's structure and ground state.", "The gap in r²SCAN is typically 20 to 30% too narrow, by our tests."], "caution": "Some of these results are doubtful; see the notes after them.", "values": {"lines_allowed_by_symmetry": 30, "strongest_line_cm-1": 131, "strongest_line_percent_of_area": 44, "strongest_line_efficiency_1e-9_per_cm_per_sr": 3900, "total_efficiency_1e-9_per_cm_per_sr": 9000, "lines": [{"frequency_cm-1": 27, "symmetry": "A″", "area_percent_of_strongest": null, "kinetic_energy_and_motion": "W 46%, V 30%, O 24%"}, {"frequency_cm-1": 84, "symmetry": "A′", "area_percent_of_strongest": "<1", "kinetic_energy_and_motion": "W 36%, O 34%, V 31%"}, {"frequency_cm-1": 131, "symmetry": "A″", "area_percent_of_strongest": 100, "kinetic_energy_and_motion": "V 84%, O 16%"}, {"frequency_cm-1": 151, "symmetry": "A′", "area_percent_of_strongest": 2, "kinetic_energy_and_motion": "O 54%, V 41%"}, {"frequency_cm-1": 180, "symmetry": "A″", "area_percent_of_strongest": 1, "kinetic_energy_and_motion": "O 89%"}, {"frequency_cm-1": 180, "symmetry": "A′", "area_percent_of_strongest": "<1", "kinetic_energy_and_motion": "O 67%, W 23%"}, {"frequency_cm-1": 218, "symmetry": "A′", "area_percent_of_strongest": 1, "kinetic_energy_and_motion": "O 84%"}, {"frequency_cm-1": 231, "symmetry": "A′", "area_percent_of_strongest": 2, "kinetic_energy_and_motion": "O 87%"}, {"frequency_cm-1": 267, "symmetry": "A″", "area_percent_of_strongest": 2, "kinetic_energy_and_motion": "O 73%, V 27%"}, {"frequency_cm-1": 275, "symmetry": "A″", "area_percent_of_strongest": 9, "kinetic_energy_and_motion": "O 84%, V 16%"}, {"frequency_cm-1": 275, "symmetry": "A′", "area_percent_of_strongest": 4, "kinetic_energy_and_motion": "O 84%, V 16%"}, {"frequency_cm-1": 283, "symmetry": "A″", "area_percent_of_strongest": 3, "kinetic_energy_and_motion": "O 92%"}, {"frequency_cm-1": 301, "symmetry": "A′", "area_percent_of_strongest": 1, "kinetic_energy_and_motion": "O 83%"}, {"frequency_cm-1": 307, "symmetry": "A″", "area_percent_of_strongest": 18, "kinetic_energy_and_motion": "O 97%"}, {"frequency_cm-1": 322, "symmetry": "A′", "area_percent_of_strongest": 1, "kinetic_energy_and_motion": "O 91%"}, {"frequency_cm-1": 329, "symmetry": "A′", "area_percent_of_strongest": 1, "kinetic_energy_and_motion": "O 89%"}, {"frequency_cm-1": 358, "symmetry": "A′", "area_percent_of_strongest": 1, "kinetic_energy_and_motion": "O 83%"}, {"frequency_cm-1": 379, "symmetry": "A′", "area_percent_of_strongest": 1, "kinetic_energy_and_motion": "O 87%"}, {"frequency_cm-1": 409, "symmetry": "A″", "area_percent_of_strongest": "<1", "kinetic_energy_and_motion": "O 96%"}, {"frequency_cm-1": 427, "symmetry": "A′", "area_percent_of_strongest": 3, "kinetic_energy_and_motion": "O 62%, V 36%"}, {"frequency_cm-1": 436, "symmetry": "A′", "area_percent_of_strongest": 4, "kinetic_energy_and_motion": "V 54%, O 44%"}, {"frequency_cm-1": 516, "symmetry": "A′", "area_percent_of_strongest": 9, "kinetic_energy_and_motion": "O 95%"}, {"frequency_cm-1": 535, "symmetry": "A′", "area_percent_of_strongest": "<1", "kinetic_energy_and_motion": "O 58%, V 35%"}, {"frequency_cm-1": 642, "symmetry": "A″", "area_percent_of_strongest": 21, "kinetic_energy_and_motion": "O 100%"}, {"frequency_cm-1": 645, "symmetry": "A″", "area_percent_of_strongest": "<1", "kinetic_energy_and_motion": "O 99%"}, {"frequency_cm-1": 736, "symmetry": "A′", "area_percent_of_strongest": "<1", "kinetic_energy_and_motion": "O 96%; stretches V–O"}, {"frequency_cm-1": 883, "symmetry": "A′", "area_percent_of_strongest": 5, "kinetic_energy_and_motion": "O 94%"}, {"frequency_cm-1": 987, "symmetry": "A′", "area_percent_of_strongest": 6, "kinetic_energy_and_motion": "O 90%; stretches V–O"}, {"frequency_cm-1": 1001, "symmetry": "A′", "area_percent_of_strongest": "<1", "kinetic_energy_and_motion": "O 78%, V 22%; stretches V–O"}, {"frequency_cm-1": 1018, "symmetry": "A′", "area_percent_of_strongest": 29, "kinetic_energy_and_motion": "O 79%, V 21%; stretches V–O"}], "optical_modes_by_where_symmetry_allows_them": {"Raman and infrared": "20A′ + 10A″"}, "mean_electronic_permittivity": 5.38}, "structure": {"cell": {"a": 18.967, "b": 3.665, "c": 4.107, "beta": 90.12}, "sites": [["V", "2a", 0, 0, 0], ["V", "2a", 0.3792, 0, 0.2066], ["W", "2a", 0.1899, 0, 0.0252], ["O", "2a", 0.0007, 0, 0.6158], ["O", "2a", 0.0908, 0, 0.0978], ["O", "2a", 0.1898, 0, 0.6052], ["O", "2a", 0.2884, 0, 0.1023], ["O", "2a", 0.3777, 0, 0.5907], ["O", "2a", 0.4806, 0, 0.0955], ["O", "2a", 0.6894, 0, 0.1147], ["O", "2a", 0.8981, 0, 0.112]], "relaxed_in": "r²SCAN", "starting_structure": "a calculated one from the Alexandria database"}, "ground_state": {"method": "r²SCAN", "program": "dft", "energy_above_hull_meV_per_atom": 25, "magnetic_order": "none"}, "notes_on_the_results": {"notes": ["Its lines under 50 cm⁻¹ aren't counted among the strongest, in the shares or in the efficiencies. They lie close to the laser's own line, and their areas go nearly as the inverse square of an unsure frequency. As calculated, and in percent of the strongest line above 50 cm⁻¹, the area is 12 at 27 cm⁻¹.", "For the three strongest lines above 50 cm⁻¹, the sites with at least 15% of the kinetic energy are: V2 (44%) and V1 (39%) in the A″ line at 131 cm⁻¹; O5 (37%) and O1 (34%) in the A′ line at 1018 cm⁻¹; O6 (49%) and O8 (47%) in the A″ line at 642 cm⁻¹. An element's sites are numbered in the structure's order.", "With a least direct gap of only 1.94 eV in r²SCAN, the Raman strengths are rough, and in our test a gap of 1.2 eV gave ZnO the wrong strongest line. They grow fast as a gap narrows, so any error in the gap shows in them, and a laser of 2.33 eV that is near the real gap, or above it, gives other strengths, by resonance.", "The polar mode at 27 cm⁻¹ is so soft that a small error in the forces would move it far.", "Polar modes are given at their transverse frequencies, with only the Raman area that is scattered within about 15 cm⁻¹ of those. Their longitudinal and oblique waves scatter at other frequencies, up to 1081 cm⁻¹, and are left out of the lines, the total and the shares.", "Its harmonic spectrum, by frozen waves, has a mode of 64i cm⁻¹ at q = (0, 1/2, 1/2), so the crystal may distort at 0 K, and all of this is for the undistorted structure."]}, "run_times": {"this_property": ["r²SCAN DFPT Γ-point phonons, permittivity and Born charges with their ground state (11 atoms, 100 k-points, further k-points of its own for the field's response): 35 s on 16 vCPUs (AMD EPYC).", "r²SCAN DFPT Γ-point phonons with their ground state (11 atoms, 432 k-points): 59 s on 16 vCPUs (AMD EPYC).", "r²SCAN DFPT Raman tensors and χ⁽²⁾ with their ground state (11 atoms, 64 k-points, further k-points of its own for the field's response): 2.5 min on 16 vCPUs (AMD EPYC).", "Together these used 66 vCPU-minutes."]}}